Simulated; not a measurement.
{"formula": "Cu6Zn2Ge", "space_group": "P-1", "property": "Bader charges", "method": {"name": "r²SCAN, with Bader's analysis of the density", "program": "our DFT code", "known_error": "In our tests on over 100 crystals, our DFT code's and VASP's mean charges of an element differed by 0.01 e in the median, and by about 0.3 e at most, in perchlorates, where our DFT code's match a calculation with all the electrons."}, "notes": ["Sites are numbered by element in the order of the structure's list, and are given only where an element's atoms differ by 0.05 e or more.", "A Bader charge is not an oxidation state: in a salt it's usually smaller, and in an alloy it also counts how the atoms share the space.", "Our own script averages the atoms' charges, and gives any maximum of the density on a bond between two like atoms of a non-metal or metalloid to those atoms.", "Electrons between the atoms, as in an electride, count as an atom's unless the density has a maximum there."], "values": {"mean_charges_e": {"Cu": -0.05, "Zn": 0.22, "Ge": -0.13}, "charges_of_unlike_sites_e": {"Cu1": -0.07, "Cu2": -0.01, "Cu3": -0.07}, "mean_basin_volumes_Å3": {"Cu": 12.0, "Zn": 11.9, "Ge": 15.1}}, "structure": {"cell": {"a": 4.458, "b": 4.494, "c": 6.864, "alpha": 72.36, "beta": 70.96, "gamma": 59.96}, "sites": [["Cu", "2i", 0.1004, 0.785, 0.6652], ["Cu", "2i", 0.3319, 0.3334, 0.9992], ["Cu", "2i", 0.4388, 0.1127, 0.6657], ["Zn", "2i", 0.2382, 0.5434, 0.3407], ["Ge", "1a", 0, 0, 0]], "relaxed_in": "r²SCAN", "starting_structure": "a calculated one from the Alexandria database"}, "ground_state": {"method": "r²SCAN", "program": "our DFT code", "energy_above_hull_meV_per_atom": 44, "magnetic_order": "none"}, "run_times": {"this_property": ["Our DFT code, r²SCAN single point with Bader charges (9 atoms, 847 k-points): 35 s on 16 vCPUs (AMD EPYC)."]}}